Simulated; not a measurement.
{"formula": "Rb2PoCl6", "space_group": "Fm-3m", "property": "refractive index and optical absorption", "method": {"name": "r²SCAN+rVV10 by independent particles, moved to HSE06's gap, without excitons, local fields, phonons or spin–orbit coupling", "program": "dft", "known_error": "In our tests on 54 crystals with direct gaps over 1.2 eV, it missed the refractive index measured below the gap by 3% on average, while Abbe numbers were about a quarter too high, and absorption near the edge was often only half the measured."}, "notes": ["The onsets share the error of HSE06's gap. We have no test against measurement on compounds of Po or At, and in our tests on 56 of Tl, Pb or Bi, HSE06 without spin–orbit coupling missed the measured gap by 0.5 eV on average, and was usually too wide.", "The remaining notes are on the crystal's structure and ground state.", "Nearly all the compounds of Po from which the hull is built are copies of like elements' compounds, so a missing competing phase is likelier than usual.", "Without spin–orbit coupling, the gap in r²SCAN+rVV10 of a compound of Pb, Bi or Po can be far wider than the real one, as it is in PbTe and Bi₂Te₃.", "With spin–orbit coupling a gap in r²SCAN+rVV10 is usually too narrow, so it needn't be nearer the real one than the gap without."], "caution": "Some of these results are doubtful; see the notes after them.", "structure": {"cell": {"a": 10.251}, "sites": [["Rb", "8c", 0.25, 0.25, 0.25], ["Po", "4a", 0, 0, 0], ["Cl", "24e", 0.2534, 0, 0]], "relaxed_in": "r²SCAN+rVV10", "starting_structure": "a guess, made by putting other elements into another crystal's structure, with its cell estimated from like compounds, by learned potentials and a fit to DFT's volumes"}, "values": {"refractive_index_at_long_wavelengths": 1.93, "electronic_permittivity": 3.72, "refractive_index_at_589_nm": 2.0, "abbe_number": 18, "onset_of_direct_absorption_at_1_per_μm_eV": 4.21, "onset_above_band_gap_eV": 0.27, "onset_of_direct_absorption_at_10_per_μm_eV": 4.29, "direct_absorption_at_589_nm_per_μm": 0, "efficiency_of_an_ideal_solar_cell_0.5_μm_thick_by_direct_absorption_percent": 0.0}, "ground_state": {"method": "r²SCAN+rVV10", "program": "dft", "energy_above_hull_meV_per_atom": 0, "magnetic_order": "none"}, "notes_on_the_results": {"notes": ["Every transition is moved up by 0.53 eV, which makes the least direct gap 4.21 eV, as in HSE06. The band gap in HSE06 is 3.94 eV, and without phonons nothing is absorbed between the two.", "The transition across r²SCAN+rVV10's least direct gap, at L, is allowed: its Kane energy 2|p|²/m is 1.77 eV, as a mean over polarisations.", "Up to 11 eV, the mean ε₂, smoothed by 0.1 eV, has peaks of 7.2 at 5.0 eV, 5.6 at 5.9 eV and 5.0 at 9.8 eV.", "Spin–orbit coupling, which is left out, narrows the least direct gap by 0.92 eV, and may move the onsets by as much. A solar cell's efficiency could be far from this one."]}, "run_times": {"this_property": ["HSE06 single point with band energies (9 atoms, 3×3×3 k-mesh, bands at 3 k-points): 27 s on 16 vCPUs (Intel Xeon).", "r²SCAN+rVV10 single point with independent-particle optics, 2 runs (9 atoms, 4×4×4 k-mesh): 23 s (1 k-point for the optics, 24 empty bands) and 2.4 min (48 empty bands, k·p interpolation between the k-points) on 4 vCPUs (Intel Xeon).", "Together these used 18 vCPU-minutes."]}}